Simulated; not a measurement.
{"material": "amorphous In₁₄As₅Se₇₂Te₉", "nominal_atomic_percent": {"As": 5.0, "In": 14.0, "Se": 72.0, "Te": 9.0}, "how_its_cells_were_made": "A learned potential (a NEP) cooled 6 melts of about 100 atoms (starting temperature 1200 K) at 0.7 to 2.1 K/ps, under 0.3 GPa, and another, PET-MAD, annealed them. VASP, in r²SCAN+rVV10 without spin, then relaxed each glass's atoms and volume at 0 K. The melts were cooled under a load, which was chosen to bring six trial glasses near their measured densities. So fast a quench leaves more disorder than a real glass has, and the composition may really crystallise or unmix.", "cell": "Number 6 of 6. One cell's values scatter about the glass's.", "atoms_in_the_cell": {"As": 5, "In": 15, "Se": 74, "Te": 9}, "structure": {"method": "A learned potential's quench, last relaxed in r²SCAN+rVV10 by our DFT code.", "cubic_cell_side_angstrom": 14.413, "positions_angstrom": {"As": [[13.32, 6.42, 7.88], [8.11, 9.21, 14.05], [1.0, 13.33, 3.68], [10.55, 3.92, 2.48], [13.51, 8.61, 0.83]], "In": [[7.32, 1.58, 7.81], [12.62, 9.14, 4.08], [9.09, 0.97, 3.98], [3.97, 2.69, 8.21], [3.01, 1.84, 12.35], [5.4, 2.05, 4.79], [12.43, 0.73, 2.51], [2.32, 2.13, 1.68], [9.68, 1.02, 0.03], [1.63, 2.49, 5.25], [5.62, 1.79, 0.58], [1.53, 10.13, 3.41], [6.84, 2.02, 11.59], [13.85, 12.46, 6.89], [1.13, 5.99, 2.53]], "Se": [[13.71, 11.14, 10.51], [3.45, 11.68, 2.06], [3.73, 9.5, 13.15], [2.78, 5.27, 0.53], [4.95, 6.93, 4.14], [10.08, 8.69, 3.73], [12.98, 6.82, 2.38], [7.26, 0.26, 13.67], [0.47, 8.56, 5.47], [1.56, 6.5, 5.19], [14.35, 14.21, 0.89], [9.21, 3.2, 12.18], [11.35, 2.49, 4.31], [7.83, 2.81, 5.58], [4.69, 0.65, 10.56], [1.01, 3.26, 13.69], [11.92, 5.04, 9.23], [9.8, 6.23, 0.44], [9.86, 10.59, 0.67], [5.56, 9.7, 11.65], [10.22, 13.77, 2.16], [12.62, 13.91, 8.72], [0.29, 4.63, 6.86], [6.46, 6.04, 1.32], [6.96, 9.17, 1.8], [4.2, 9.15, 4.44], [10.01, 7.55, 5.85], [0.37, 10.5, 8.49], [4.46, 6.94, 0.45], [3.22, 11.94, 9.38], [7.73, 5.45, 13.77], [6.31, 3.55, 9.26], [8.65, 0.43, 9.75], [10.0, 11.25, 9.72], [2.82, 0.56, 3.88], [4.71, 11.46, 7.57], [7.09, 11.02, 12.86], [13.99, 2.72, 8.43], [2.26, 7.29, 9.34], [9.51, 13.87, 6.18], [12.92, 7.49, 13.06], [1.53, 8.49, 1.27], [10.78, 13.84, 12.53], [0.98, 0.15, 11.54], [4.73, 3.3, 2.52], [10.91, 5.38, 5.35], [10.19, 2.18, 10.24], [1.76, 12.02, 5.55], [3.73, 3.98, 5.91], [11.77, 5.58, 13.69], [7.9, 11.47, 8.53], [4.83, 12.72, 10.92], [12.07, 1.39, 7.56], [13.67, 0.06, 4.85], [11.75, 2.7, 0.68], [3.46, 0.34, 0.13], [6.76, 5.89, 6.97], [0.44, 3.37, 3.08], [1.32, 1.3, 7.62], [2.25, 11.3, 13.0], [2.38, 3.58, 10.14], [6.41, 0.07, 3.12], [0.41, 10.0, 12.17], [11.92, 10.65, 6.39], [13.57, 11.15, 2.75], [7.38, 11.48, 2.37], [5.03, 0.51, 6.99], [8.16, 10.29, 6.58], [0.01, 6.89, 9.97], [9.66, 7.79, 11.32], [5.14, 3.53, 12.98], [7.21, 7.04, 4.93], [8.45, 2.83, 1.98], [6.72, 7.54, 8.69]], "Te": [[9.74, 5.17, 7.78], [3.44, 5.73, 10.98], [13.88, 1.23, 13.19], [4.27, 9.01, 7.07], [10.7, 8.9, 9.29], [11.55, 11.64, 13.51], [8.06, 6.01, 10.33], [5.29, 12.2, 3.7], [9.89, 11.65, 5.05]]}}, "density": {"method": "The volume that VASP's r²SCAN+rVV10 gave after the learned potential's quench.", "known_error": "It was about 4% under the measured density in 32 chalcogenide glasses and films.", "g_per_cm3": 5.04}, "thermal_conductivity": {"method": "Calculated by the harmonic theory of Allen and Feldman, in r²SCAN+rVV10 without spin, by our plane-wave PAW DFT code. That relaxed the cell's atoms again at its volume, to 0.003 eV/Å, and found its force constants by perturbation theory, at 300 eV and Γ. They were interpolated to 4×4×4 wavevectors, with the long-ranged forces of the Born charges. A mode's diffusivity sums its couplings to the others by the heat flux, and we gave that sum's delta function a Gaussian's standard deviation of 0.34 meV, which is four spacings of the lower half of the modes. The modes have Bose–Einstein statistics, and the structure is frozen at every temperature. Anharmonicity, the long free paths of sound waves, any electrons' heat and a film's interfaces are left out.", "known_error": "It usually reads low, and it failed its check on changes. For about 35 chalcogenide glasses and films at room temperature, it gave a median of about 0.75 of the measured value, and 0.6 to 1.15 for eight in ten. Most bulk selenides read about 0.7, as did Ge₂Sb₂Te₅, the best-measured film, while one laboratory's films and two Te-rich glasses mostly read high. It followed the changes among bulk Ge–Ga–Se glasses, but among like tellurides it did worse than assuming none. Other temperatures are unchecked, and many such glasses soften or crystallise below 600 K.", "at_300_k_w_per_m_k": 0.165, "along_x_y_and_z_at_300_k_w_per_m_k": [0.178, 0.152, 0.165], "by_temperature_w_per_m_k": {"100 K": 0.149, "150 K": 0.158, "200 K": 0.162, "250 K": 0.164, "300 K": 0.165, "400 K": 0.166, "500 K": 0.167, "600 K": 0.167}}, "dielectric_response": {"method": "Perturbation theory in r²SCAN+rVV10 by our DFT code, on one shifted k-point, with the ions' part from the harmonic modes at Γ. One soft mode can dominate that part in a cell.", "known_error": "These weren't checked against measurements, and defect levels in a quenched cell's gap can inflate them. In 99 chalcogenide cells the electronic constant was a median 6% above that of a method in VASP, and the static one 9%.", "electronic_dielectric_constant": 9.97, "static_dielectric_constant": 20.2, "mean_born_charges_e": {"As": 2.32, "In": 3.28, "Se": -1.01, "Te": 1.56}}, "notes_on_the_results": {"remarks": ["1 of the 6 melts showed Bragg peaks at first, and ended amorphous only when cooled again, faster."]}, "run_times": ["r²SCAN+rVV10 relaxation, perturbation theory with a field and Allen–Feldman sums in our DFT code (103 atoms): 1,333 s on 16 vCPUs (AMD EPYC)."]}